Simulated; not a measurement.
{"formula": "Ru2Rh3Pt3", "space_group": "Immm", "property": "Bader charges", "method": {"name": "r²SCAN, with Bader's analysis of the density", "program": "our DFT code", "known_error": "In our tests on over 100 crystals, our DFT code's and VASP's mean charges of an element differed by 0.01 e in the median, and by about 0.3 e at most, in perchlorates, where our DFT code's match a calculation with all the electrons."}, "notes": ["Sites are numbered by element in the order of the structure's list, and are given only where an element's atoms differ by 0.05 e or more.", "A Bader charge is not an oxidation state: in a salt it's usually smaller, and in an alloy it also counts how the atoms share the space.", "Our own script averages the atoms' charges, and gives any maximum of the density on a bond between two like atoms of a non-metal or metalloid to those atoms.", "Electrons between the atoms, as in an electride, count as an atom's unless the density has a maximum there.", "The values leave out spin–orbit coupling."], "values": {"mean_charges_e": {"Ru": 0.3, "Rh": 0.1, "Pt": -0.3}, "charges_of_unlike_sites_e": {"Rh1": 0.13, "Rh2": 0.08, "Pt1": -0.26, "Pt2": -0.32}, "mean_basin_volumes_Å3": {"Ru": 13.0, "Rh": 13.5, "Pt": 15.7}}, "structure": {"cell": {"a": 3.829, "b": 3.83, "c": 15.519}, "sites": [["Ru", "4i", 0, 0, 0.2506], ["Rh", "2a", 0, 0, 0], ["Rh", "4j", 0.5, 0, 0.3696], ["Pt", "2c", 0.5, 0.5, 0], ["Pt", "4j", 0.5, 0, 0.1283]], "relaxed_in": "r²SCAN", "starting_structure": "a calculated one from the Alexandria database"}, "ground_state": {"method": "r²SCAN", "program": "our DFT code", "energy_above_hull_meV_per_atom": 9, "magnetic_order": "none"}, "run_times": {"this_property": ["Our DFT code, r²SCAN single point with Bader charges (8 atoms, 800 k-points): 37 s on 4 vCPUs (AMD EPYC)."]}}